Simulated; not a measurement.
{"formula": "HfS2", "space_group": "P-3m1", "property": "core-level shift in X-ray photoemission", "of": {"line": "Hf 4f", "reference": "hafnium, in space group 194"}, "method": {"name": "r²SCAN without spin–orbit coupling, with a core electron taken out of one atom in a supercell of 54 atoms, and the valence electrons relaxed (ΔSCF). Our own script subtracts the reference crystal's result", "program": "VASP 6.6.1, with our DFT code and pydefect 0.10.1 for a charged supercell's images", "known_error": "In our tests on 31 lines of mostly covalent crystals with a gap and no oxygen or halogen, it missed the measured shifts by 0.3 eV on average, usually too high, and by about 0.9 in diamond, AlN and ZnS, while in ionic oxides most shifts were about 1 eV too high."}, "notes": ["The hole leaves the supercell charged. The screening part includes a correction of +0.25 eV for its periodic images, with the electrons' permittivity of 4.8 to 8.8 that our DFT code gives in r²SCAN.", "Counted from the valence band's top, as the known error's measurements of such crystals are too, a shift tells as much of that top as of the atom's charge. Counted from the Fermi level, as most spectra are, the line would lie higher by up to that top's real distance from the conduction band. The top is r²SCAN's, whose error differs between kinds of state, so a small shift between two crystals with unlike tops may be the functional's.", "A positive shift is a higher binding energy than the reference's. The initial-state part is from the level's depth in the ground state, and the screening part is positive where the hole is screened less well than in the reference. Satellites, vibrations and surfaces are left out.", "The level's depth is from the crystal's own cell, and the screening part from two runs of the supercell with the same settings, with the hole and without. There the hole's atom is a species of its own, and the others may have softer PAW files.", "The reference was calculated at its measured structure.", "The remaining notes are on the crystal's structure and ground state.", "A crystal with this formula and space group has been made, but this one began from another, predicted structure, and needn't have the same arrangement of atoms.", "The gap in r²SCAN+rVV10 is typically 20 to 30% too narrow, by our tests."], "caution": "The crystal's structure or ground state is in some doubt; see the notes after the results.", "structure": {"cell": {"a": 3.63, "c": 5.88}, "sites": [["Hf", "1a", 0, 0, 0], ["S", "2d", "1/3", "2/3", 0.2446]], "relaxed_in": "r²SCAN+rVV10", "starting_structure": "a guess, made by putting other elements into another crystal's structure, and relaxing or resizing it with learned potentials"}, "values": {"binding_energy_from_the_valence_band_top_eV": 15.42, "binding_energy_shift_eV": 1.22, "initial_state_part_eV": 0.17, "screening_part_eV": 1.04, "counted_from": "the valence band's top", "reference_counted_from": "the Fermi level"}, "ground_state": {"method": "r²SCAN+rVV10", "program": "our DFT code", "energy_above_hull_meV_per_atom": 0, "magnetic_order": "none"}, "notes_on_the_results": {"notes": ["The remaining notes are on the crystal's structure and ground state.", "The crystal's relaxation began in space group P-3m1 with 9 atoms in the primitive cell, and ended within 0.03 Å of a smaller cell in that group.", "Only estimates put some other structures of this formula higher, so one may still be lower. They rest on stored DFT results in our DFT code's r²SCAN, shifted by a fit to the scale of our DFT code's r²SCAN+rVV10. Only the shift depends on structures that a learned potential relaxed."]}, "run_times": {"this_property": ["Our DFT code, r²SCAN DFPT permittivity and Born charges with their ground state (3 atoms, 320 k-points, 1,152-point k-mesh for the density and further k-points of its own for the field's response): 34 s on 4 vCPUs (AMD EPYC).", "pydefect, image-charge correction: 2 s on 4 vCPUs (AMD EPYC).", "Its runs, timed or not, include those on its reference."]}}